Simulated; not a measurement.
{"formula": "CsLiBa2I6", "space_group": "R3", "property": "relaxed structure and formation energy", "method": {"name": "r²SCAN+rVV10", "program": "our DFT code"}, "notes": ["A learned potential took the relaxation's first steps, and DFT finished it. No distortion of lower symmetry was looked for, except any that an order of spins or orbitals brings, so the crystal may be unstable against one.", "The values with spin–orbit coupling rest on a further run, with no atom moved. All the others leave it out. In our tests on six compounds, our DFT code and VASP differed by 0.01 eV per atom on average in the coupling's effect on the formation energy.", "The hull is built from a list of measured and predicted phases of these elements, in the same method. Most of those were relaxed by a learned potential and then loosely by DFT, which in a few left the potential's cell as it was.", "A label such as Ba1 counts that element's sites, in the structure's order.", "The formation energy is relative to bcc Cs, bcc Li, bcc Ba and solid I₂.", "Our list of phases has no other structure of this formula, so none was compared.", "The gap of a halide in r²SCAN+rVV10 is typically 25 to 35% too narrow, by our tests.", "With spin–orbit coupling a gap in r²SCAN+rVV10 is usually too narrow, so it needn't be nearer the real one than the gap without."], "values": {"formation_energy_eV_per_atom": -1.786, "energy_above_hull_meV_per_atom": 119, "cohesive_energy_eV_per_atom": 3.34, "band_gap_eV": 4.49, "gap_is_direct": true, "least_direct_gap_eV": 4.49, "density_g_per_cm3": 3.99, "volume_Å3_per_atom": 48.88, "magnetic_order": "none", "formation_energy_with_spin_orbit_eV_per_atom": -1.77, "band_gap_with_spin_orbit_eV": 4.21, "least_direct_gap_with_spin_orbit_eV": 4.21, "dimensions_of_bonding": 3, "is_polar": true, "nearest_neighbours_Å": {"Li–I": 3.03, "Ba–I": 3.38, "Cs–I": 3.67}, "neighbours": {"Cs": "6 I (3 at 3.67 and 3 at 3.95 Å) [CsI₆ octahedron, angles 78 to 110°]", "Li": "6 I (3 at 3.03 and 3 at 3.20 Å) [LiI₆ octahedron, angles 85 to 99°]", "Ba1": "6 I (3 at 3.43 and 3 at 3.46 Å) [BaI₆ octahedron, angles 73 to 104°]", "Ba2": "6 I (3 at 3.38 and 3 at 3.46 Å) [BaI₆ octahedron, angles 76 to 99°]", "I1": "1 Li at 3.20 Å, 2 Ba at 3.43 and 3.46 Å and 1 Cs at 3.95 Å", "I2": "1 Li at 3.03 Å, 2 Ba at 3.38 and 3.46 Å and 1 Cs at 3.67 Å"}, "lowest_mixture_of_other_formulas": [{"formula": "CsBa2I5", "space_group": "P2_1/c", "share_of_atoms": 0.8, "formation_energy_eV_per_atom": -2.039, "structure_is_by_analogy": true}, {"formula": "LiI", "space_group": "Fm-3m", "share_of_atoms": 0.2, "formation_energy_eV_per_atom": -1.365, "structure_is_from": "the Materials Project"}], "energy_above_that_mixture_meV_per_atom": 119}, "structure": {"cell": {"a": 8.609, "c": 22.846}, "sites": [["Cs", "3a", 0, 0, 0], ["Li", "3a", 0, 0, 0.4684], ["Ba", "3a", 0, 0, 0.2767], ["Ba", "3a", 0, 0, 0.7976], ["I", "9b", 0.0182, 0.3715, 0.2151], ["I", "9b", 0.0344, 0.6161, 0.053]], "relaxed_in": "r²SCAN+rVV10", "before_relaxation": {"source": "a calculated one from the Alexandria database", "space_group": "R3", "cell": {"a": 8.799, "c": 23.483}, "sites": [["Cs", "3a", 0, 0, 0], ["Li", "3a", 0, 0, 0.4613], ["Ba", "3a", 0, 0, 0.279], ["Ba", "3a", 0, 0, 0.7978], ["I", "9b", 0.0039, 0.3541, 0.2146], ["I", "9b", 0.0388, 0.6199, 0.0559]]}}, "notes_on_the_results": {"notes": ["Through its 6 I, Li shares a face with 1 Ba, edges with 3 Ba, and corners with 3 Ba. Through its 6 I, Ba1 shares a face with 1 Li, and corners with 3 Li and 6 Ba (Ba–I–Ba 121 to 147°). Through its 6 I, Ba2 shares edges with 3 Li, and corners with 6 Ba (Ba–I–Ba 121 to 147°). That count leaves out Cs.", "No moments survive from a start with parallel spins.", "The band gap is direct, at Γ. The valence bands are as high at the zone-boundary point k = (0.5, 0, 0.5), to within 0.01 eV. Here k is in the reciprocal axes of the conventional cell."], "on_the_method": {"known_error": "On compounds with a large volume per atom in our tests, it missed measured formation enthalpies by 0.06 eV per atom and volumes by 1.7% on average. Its competing phases and elements may have used any of our builds. Put on one zero, their energies agreed within 0.13 meV per atom in nine of ten, but about one magnetic run in fifty ended in another state."}}, "run_times": {"relaxation_and_ground_state": ["The learned potential PET-MAD, first guess at the structure, which DFT may not use (10 atoms): 8 s on 4 vCPUs (AMD EPYC).", "Our DFT code, r²SCAN+rVV10 single point, 2 runs (10 atoms): 9 s (16 k-points) and 19 s (25 k-points, spin-polarised) on 4 vCPUs (Intel Xeon).", "Our DFT code, r²SCAN+rVV10 relaxation, 2 runs (10 atoms): 12 s (98 k-points, 2 steps) and 17 s (25 k-points, 7 steps) on 16 vCPUs (Intel Xeon).", "Our DFT code, r²SCAN+rVV10 single point with band energies, 2 runs (10 atoms, 25 k-points): 13 s (bands at 25 k-points) and 14 s (bands at 43 k-points) on 16 vCPUs (Intel Xeon).", "Our DFT code, r²SCAN+rVV10+SOC single point with band energies, 2 runs (10 atoms, 16 k-points): 25 s (bands at 8 k-points) and 31 s (with a search for the band edges over many further k-points) on 16 vCPUs (Intel Xeon).", "Together these used 32 vCPU-minutes."]}}